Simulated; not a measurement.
{"material": "HfSSe (Se–Hf–S from the bottom) on ZrS₂, parallel", "series": ["One layer on ZrS₂, parallel, on a common lattice: the upper layer changes", "HfSSe (Se–Hf–S from the bottom) on one layer, parallel, on a common lattice: the lower layer changes"], "method": "Plane-wave PAW DFT in VASP, with static nuclei and a dipole correction, for a free-standing stack. It's relaxed in r²SCAN+rVV10 at 380 eV and 12×12 k-points, and again in each of rev-vdW-DF2, optB86b-vdW and LDA, on that method's own lattice. The layers are strained to one lattice, at which their tensions cancel, so there is no moiré. HSE06-D3(BJ) gives single points on the r²SCAN+rVV10 structures, at 350 eV and 9×9 k-points. Levels are generalised Kohn–Sham ones, on the mesh and the lines of symmetry, or for HSE06 on its mesh and at the main method's edges and valleys. Spin–orbit coupling is left out unless it's named, and starts with spin were tried in r²SCAN+rVV10. Each layer's type of structure is assumed, and it may never have been made in that form. The whole upper layer is shifted along the cell's long diagonal, and at each shift only its mean place in the plane is held. Each stacking keeps its symmetry, which in the hollows is threefold. Barriers and stresses are read from a Fourier series through those energies and slopes. Real bilayers switch by moving their walls, so the barrier gives no coercive field. The FFT grids are set by hand, so that compared runs share them, and VASP warns wherever one is under its accurate size.", "definitions": "In the eclipsed stacking the facing anions lie over each other, and the hollow ones are a third and two thirds of the cell's long diagonal from it. A stacking's letters are its planes' sites from the bottom, with capitals for the anions and a space between layers. Two layers are parallel if the sites run the same way from the first plane of each to its second. The binding energy is against the layers alone on the same lattice, per area of one interface, and a spacing is between the facing planes of atoms. The potential's step is the electrostatic potential in the vacuum above less that below, and so is positive where the dipole points up. An electron's vacuum level is that much higher below than above. The polarisation is the dipole per area, which is ε₀ times the step. The moved electrons are those that cross the middle of a gap as the layers are put together.", "known_errors": ["Against measurements, r²SCAN+rVV10's mean absolute error, as a share of their mean, is 16% for the steps of BN's and four dichalcogenides' parallel stacks of 2 to 6 layers (chiefly Wang et al., arXiv:2108.07659, and Cao et al., arXiv:2407.20303; 14 values, mostly too low; 18% in changes between like cases, with 13 of 16 the right way; mark met); 2.8% for a BN bilayer's steps up to 1.7 GPa (arXiv:2609.30491; 5 values, mostly too high; 13% in changes between like cases, with 10 of 10 the right way; mark met); 6% for the splittings at K between the layers of WSe₂ (2 values; 36% in changes between like cases, with 1 of 1 the right way; mark met); 7% for bilayers' shear modes (10 values, mostly too low; 29% in changes between like cases, with 4 of 4 the right way; mark met); 6% for their breathing modes (7 values, mostly too low; 48% in changes between like cases, with 5 of 5 the right way; mark met); 51% for a shear wall's width in WS₂ (Weston et al., arXiv:1911.12664, who don't define it; 1 value, too high; mark missed); 0.3% for hexagonal layers' lattice constants, against their bulk crystals' (11 values, mostly too high; 2.2% in changes between like cases, with 53 of 53 the right way; mark met); 1.6% for the distances between layers' middles, against their bulk crystals' (13 values, mostly too high; 3.4% in changes between like cases, with 67 of 67 the right way; mark met). The marks are our own, and were set beforehand.", "Barriers and binding energies weren't checked against measurements. In an early sample of these bilayers, the bridge's energy differs from the RPA's by 6% (40 cases, and 30% at worst) in r²SCAN+rVV10, and by 77% (40 cases, mostly above, and 124% at worst) in HSE06-D3(BJ). Neither the RPA nor HSE06-D3(BJ) has its own spacings, on which that energy depends steeply.", "The LDA has no long-range dispersion. Its binding energies in an early sample of bilayers differ from r²SCAN+rVV10's by 34% (144 cases, mostly below, and 50% at worst).", "In an early sample, Quantum ESPRESSO differs from VASP by 7% (47 cases, mostly below, and at worst −9.9 against +1.9 mV) in the step, and 11% (56 cases, mostly below, and 18% at worst) in the bridge's energy. Each such percentage is the sum of the differences' sizes over the sum of the values'. A later case can differ by more than the sample's worst.", "A Janus layer's own step differs between the codes through Quantum ESPRESSO's potentials, which were made for PBE. In one MoSSe layer its step is 11% under VASP's with PseudoDojo's and 5% over with SG15's, while harder potentials move VASP's by under 2%.", "Band edges and gaps weren't checked against measurements. These methods' gaps, HSE06's included, are usually under a free layer's quasiparticle gap."], "layers_from_the_bottom": [{"layer": "ZrS₂", "structure": "octahedral (T)", "r²SCAN+rVV10": {"own_lattice_constant_A": 3.677, "strain_percent": 0.14, "size_of_its_own_step_V": 0.0}}, {"layer": "HfSSe (Se–Hf–S from the bottom)", "structure": "octahedral (T)", "r²SCAN+rVV10": {"own_lattice_constant_A": 3.687, "strain_percent": -0.14, "size_of_its_own_step_V": 0.052}}], "symmetry": "The two hollow stackings aren't related by symmetry, so they can differ in energy, and their dipoles needn't be opposite.", "lattice_constant_A": {"r²SCAN+rVV10": 3.682, "rev-vdW-DF2": 3.667, "optB86b-vdW": 3.662, "LDA": 3.613}, "binding_energy_in_the_lower_hollow_meV_per_A2": {"r²SCAN+rVV10": 17.36, "LDA": 13.69}, "stackings": {"first hollow": {"sites": "AbC AbC", "spacing_A": {"r²SCAN+rVV10": 3.061, "rev-vdW-DF2": 2.965, "optB86b-vdW": 2.971, "LDA": 2.801}, "potential's_step_mV": {"r²SCAN+rVV10": 67.4, "rev-vdW-DF2": 50.1, "optB86b-vdW": 45.5, "LDA": 86.6, "HSE06-D3(BJ)": 47.9}, "upward_force_left_on_the_upper_layer_eV_per_A_per_cell": {"HSE06-D3(BJ)": -0.119}, "electrons_moved_up_1e12_per_cm2": {"r²SCAN+rVV10": [-0.88]}, "shear_mode_of_rigid_layers_per_cm": {"r²SCAN+rVV10": 18.2, "rev-vdW-DF2": 19.3, "optB86b-vdW": 19.2, "LDA": 21.4}, "breathing_mode_of_rigid_layers_per_cm": {"r²SCAN+rVV10": 34.7, "rev-vdW-DF2": 36.3, "optB86b-vdW": 35.9, "LDA": 40.5}, "gap_eV": {"r²SCAN+rVV10": 0.896, "rev-vdW-DF2": 0.466, "optB86b-vdW": 0.455, "LDA": 0.318, "HSE06": 1.294}, "valence_and_conduction_edges_against_the_vacuum_above_eV": {"r²SCAN+rVV10": [-6.116, -5.22], "rev-vdW-DF2": [-5.905, -5.44], "optB86b-vdW": [-5.865, -5.409], "LDA": [-5.799, -5.481], "HSE06": [-6.339, -5.045]}, "their_places": {"r²SCAN+rVV10": ["Γ, with 0% and 100% on the layers from the bottom", "M, with 97% and 3% on the layers from the bottom"], "rev-vdW-DF2 with spin–orbit coupling": ["Γ, with 0% and 100% on the layers from the bottom", "M, with 96% and 4% on the layers from the bottom"], "HSE06": ["Γ, with 0% and 100% on the layers from the bottom", "M, with 97% and 3% on the layers from the bottom"]}}, "second hollow": {"sites": "AbC BcA", "energy_over_the_first_hollow_meV_per_cell": {"r²SCAN+rVV10": 22.17, "optB86b-vdW": 28.84, "LDA": 43.16, "HSE06-D3(BJ)": 35.7}, "spacing_A": {"r²SCAN+rVV10": 3.203, "rev-vdW-DF2": 3.126, "optB86b-vdW": 3.132, "LDA": 3.012}, "potential's_step_mV": {"r²SCAN+rVV10": 84.2, "rev-vdW-DF2": 65.0, "optB86b-vdW": 57.0, "LDA": 108.1, "HSE06-D3(BJ)": 67.2}, "upward_force_left_on_the_upper_layer_eV_per_A_per_cell": {"HSE06-D3(BJ)": -0.113}, "electrons_moved_up_1e12_per_cm2": {"r²SCAN+rVV10": [-1.08]}, "shear_mode_of_rigid_layers_per_cm": {"r²SCAN+rVV10": 11.6, "rev-vdW-DF2": 10.9, "optB86b-vdW": 11.0, "LDA": 8.9}, "breathing_mode_of_rigid_layers_per_cm": {"r²SCAN+rVV10": 32.8, "rev-vdW-DF2": 33.8, "optB86b-vdW": 33.6, "LDA": 34.6}, "gap_eV": {"r²SCAN+rVV10": 0.871, "rev-vdW-DF2": 0.432, "optB86b-vdW": 0.421, "LDA": 0.261, "HSE06": 1.267}, "valence_and_conduction_edges_against_the_vacuum_above_eV": {"r²SCAN+rVV10": [-6.097, -5.226], "rev-vdW-DF2": [-5.88, -5.448], "optB86b-vdW": [-5.841, -5.42], "LDA": [-5.763, -5.502], "HSE06": [-6.322, -5.055]}, "their_places": {"r²SCAN+rVV10": ["Γ, with 0% and 100% on the layers from the bottom", "M, with 89% and 11% on the layers from the bottom"], "rev-vdW-DF2 with spin–orbit coupling": ["Γ, with 0% and 100% on the layers from the bottom", "M, with 88% and 12% on the layers from the bottom"], "HSE06": ["Γ, with 0% and 100% on the layers from the bottom", "M, with 86% and 14% on the layers from the bottom"]}}, "bridge": {"sites": "midway between the hollows", "energy_over_the_first_hollow_meV_per_cell": {"r²SCAN+rVV10": 24.38, "LDA": 36.3, "HSE06-D3(BJ)": 38.88}, "spacing_A": {"r²SCAN+rVV10": 3.22, "LDA": 2.992}, "potential's_step_mV": {"r²SCAN+rVV10": 81.1, "LDA": 115.6, "HSE06-D3(BJ)": 60.7}, "upward_force_left_on_the_upper_layer_eV_per_A_per_cell": {"HSE06-D3(BJ)": -0.112}}, "eclipsed": {"sites": "AbC CaB", "energy_over_the_first_hollow_meV_per_cell": {"r²SCAN+rVV10": 76.83, "optB86b-vdW": 80.59, "LDA": 80.11, "HSE06-D3(BJ)": 123.91}, "spacing_A": {"r²SCAN+rVV10": 3.649, "rev-vdW-DF2": 3.543, "optB86b-vdW": 3.545, "LDA": 3.415}, "potential's_step_mV": {"r²SCAN+rVV10": 92.6, "rev-vdW-DF2": 92.9, "optB86b-vdW": 85.4, "LDA": 151.8, "HSE06-D3(BJ)": 68.0}, "upward_force_left_on_the_upper_layer_eV_per_A_per_cell": {"HSE06-D3(BJ)": -0.1}}}, "sliding_between_the_hollows": {"change_in_the_step_from_the_first_to_the_second_mV": {"r²SCAN+rVV10": 16.8, "rev-vdW-DF2": 14.9, "optB86b-vdW": 11.5, "LDA": 21.5, "HSE06-D3(BJ)": 19.3}, "half_the_change_in_polarisation_pC_per_m": {"r²SCAN+rVV10": 0.074, "rev-vdW-DF2": 0.066, "optB86b-vdW": 0.051, "LDA": 0.095, "HSE06-D3(BJ)": 0.086}, "methods_agree_on_that_change's_sign": "yes", "methods_agree_on_the_lower_hollow": "yes", "barrier_from_the_lower_hollow_meV_per_cell": {"r²SCAN+rVV10": 26.38, "LDA": 44.03}, "barrier_from_the_lower_hollow_meV_per_A2": {"r²SCAN+rVV10": 2.247, "LDA": 3.896}, "barrier_from_the_higher_hollow_meV_per_cell": {"r²SCAN+rVV10": 4.21, "LDA": 0.87}, "largest_shear_stress_out_of_the_lower_hollow_MPa": {"r²SCAN+rVV10": 436.0, "optB86b-vdW": 504.0, "LDA": 665.0}}, "r²SCAN+rVV10_along_the_long_diagonal": {"shift_from_the_eclipsed_stacking_A": [0.0, 1.063, 2.126, 2.657, 3.188, 3.72, 4.251, 5.314], "energy_meV_per_cell": [76.83, 49.25, 0.0, 11.51, 24.38, 25.64, 22.17, 52.75], "spacing_A": [3.649, 3.408, 3.061, 3.133, 3.22, 3.227, 3.203, 3.437], "potential's_step_mV": [92.6, 90.0, 67.4, 75.2, 81.1, 83.6, 84.2, 89.8]}, "r²SCAN+rVV10_structure_in_the_first_hollow": {"cell_A": [[3.1885, -1.8409, 0.0], [3.1885, 1.8409, 0.0], [0.0, 0.0, 24.0]], "fractional_positions": {"S": "0.0000 0.0000 0.3137; 0.6667 0.6667 0.4338; 0.6667 0.6667 0.6863", "Zr": "0.3333 0.3333 0.3737", "Se": "0.0000 0.0000 0.5613", "Hf": "0.3333 0.3333 0.6284"}}, "run_times": ["r²SCAN+rVV10 relaxation in VASP, 15 runs (3 to 6 atoms): 47 to 458 s each on 8 vCPUs (AMD EPYC, Intel Xeon).", "r²SCAN+rVV10 relaxation in VASP, 6 runs (6 atoms): 369 to 970 s each on 16 vCPUs (AMD EPYC, Intel Xeon).", "r²SCAN+rVV10 single point and bands in VASP, 2 runs (6 atoms): 246 to 334 s each on 16 vCPUs (AMD EPYC).", "r²SCAN+rVV10 single points in VASP, 2 runs (6 atoms): 528 to 612 s each on 8 vCPUs (AMD EPYC, Intel Xeon).", "rev-vdW-DF2 relaxation in VASP, 18 runs (3 to 6 atoms): 35 to 715 s each on 8 vCPUs (AMD EPYC, Intel Xeon).", "rev-vdW-DF2 single point and bands in VASP, 2 runs (6 atoms): 112 to 137 s each on 8 vCPUs (AMD EPYC, Intel Xeon).", "rev-vdW-DF2 single point and bands with spin–orbit coupling in VASP, 2 runs (6 atoms): 343 to 657 s each on 16 vCPUs (AMD EPYC).", "rev-vdW-DF2 single points in VASP, 2 runs (6 atoms): 243 to 502 s each on 8 vCPUs (AMD EPYC).", "optB86b-vdW relaxation in VASP, 18 runs (3 to 6 atoms): 28 to 824 s each on 8 vCPUs (AMD EPYC, Intel Xeon).", "optB86b-vdW single point and bands in VASP, 2 runs (6 atoms): 108 to 154 s each on 8 vCPUs (AMD EPYC).", "optB86b-vdW single points in VASP, 2 runs (6 atoms): 325 to 500 s each on 8 vCPUs (AMD EPYC).", "LDA relaxation in VASP, 18 runs (3 to 6 atoms): 13 to 749 s each on 8 vCPUs (AMD EPYC, Intel Xeon).", "LDA single point and bands in VASP, 2 runs (6 atoms): 130 to 156 s each on 8 vCPUs (AMD EPYC).", "LDA single points in VASP, 2 runs (6 atoms): 162 to 174 s each on 8 vCPUs (AMD EPYC, Intel Xeon).", "HSE06-D3(BJ) single point in VASP, 4 runs (6 atoms): 1,296 to 2,305 s each on 32 vCPUs (AMD EPYC).", "r²SCAN+rVV10 single points with spin in VASP, 2 runs (6 atoms): 383 to 392 s each on 8 vCPUs (AMD EPYC).", "r²SCAN+rVV10 single points of the layers, together and alone, in VASP, 2 runs (6 atoms): 207 to 241 s each on 8 vCPUs (AMD EPYC)."]}